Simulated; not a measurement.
{"formula": "Nb4AlC3", "space_group": "P6_3/mmc", "property": "the elastic constants, and the bulk, shear and Young's moduli", "method": {"name": "small strains, starting from the crystal as relaxed in OFR2", "program": "VASP 6.6.1", "run_in": "OFR2", "as_run": ["VASP strained the relaxed crystal, in OFR2."], "in_general": "The cell is strained slightly along each independent direction, its atoms are relaxed, and the elastic constants are read from the stresses, in the ground state's own method and magnetic order. The moduli are Hill's means for a dense polycrystal at 0 K. They say how a perfect crystal gives at first, and nothing of when it yields or breaks. Our DFT code, VASP or ABINIT gives the forces and stresses, and our own scripts fit the constants to them. Outside our DFT code they also relax the atoms, and they correct VASP's stress for its cutoff."}, "notes": ["VASP strained the relaxed crystal, in OFR2."], "caution": "Some of these results are doubtful; see the notes after them.", "structure": {"cell": {"a": 3.138, "c": 24.206}, "sites": [["Nb", "4e", 0, 0, 0.1574], ["Nb", "4f", "1/3", "2/3", 0.0552], ["Al", "2c", "1/3", "2/3", 0.25], ["C", "2a", 0, 0, 0], ["C", "4f", "1/3", "2/3", 0.6085]], "relaxed_in": "OFR2", "starting_structure": "a calculated one from the Materials Project"}, "values": {"bulk_modulus_in_GPa": 226, "shear_modulus_in_GPa": 150, "Young's_modulus_in_GPa": 370}, "notes_on_the_results": {"notes": ["Elastic constants in GPa (atoms relaxed under strains of about 2%, x along a and y in the plane of a and b): C₁₁ = 434, C₁₂ = 129, C₁₃ = 139, C₃₃ = 359, C₄₄ = 166.", "A polycrystal, by Hill's mean: bulk modulus 226 GPa, shear modulus 150 GPa, Young's modulus 370 GPa, Poisson's ratio 0.23.", "A strain moves atoms by up to 0.07 Å, so a constant may depend on the strain's size."]}, "run_times": {"this_calculation": ["The learned potential PET-OMat, finite-difference Hessian to precondition DFT's relaxation, 5 runs (16 atoms): 9 to 16 s each on 4 vCPUs (AMD EPYC), summing to 70 s.", "VASP, OFR2 relaxation in a fixed cell for the elastic constants, 3 runs (16 atoms, 972 k-points, 3 steps): 20 to 61 min each on 16 vCPUs (Intel Xeon), summing to 1.7 h.", "VASP, OFR2 relaxation in a fixed cell for the elastic constants, 2 runs (16 atoms, 972 k-points, 4 steps): 67 min to 3.1 h each on 32 vCPUs.", "VASP, OFR2 single point for the elastic constants (16 atoms, 972 k-points): 12 min on 16 vCPUs (Intel Xeon).", "Together these used 165 vCPU-hours."]}}